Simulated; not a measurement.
{"material": "bilayer MgMoTeO₆", "family": "bilayers of layered halides, oxides and other crystals", "design": {"layer": "MgMoTeO6"}, "joint": "bilayer MgMoTeO₆", "method": "Two layers in vacuum, at 0 K, with their atoms and lattice relaxed in r²SCAN+rVV10 (PAW, 500 eV, and 700 eV for the lattice). They are also pressed up to 1.2 Å closer and relaxed again, and the lower minimum is kept. Stiffnesses are those between the layers' centres of mass, with each plane of atoms free to move as a whole, and that for shear is the mean of two directions. The parted layers keep the joint's lattice. Where a crystal has two unlike gaps that alternate, only one is calculated. Band gaps are found on a k-mesh, where any spin–orbit shift is r²SCAN's, and any shift to HSE06 is interpolated from a mesh that may be coarser. Energies and forces have no spin–orbit coupling or dipole correction. No other stacking, magnetic order or charge-density wave is sought.", "check_against_measurements": {"summary": "The gap was compared with those of 43 bulk crystals (Crystallography Open Database), 36 of them with halogens outermost. On the 40 that gave a value it was 0.02 Å too wide on average, and 0.11 Å off in a change between two of them, against 1.0 Å for predicting none. Only three had gaps under 2 Å, which came out about 0.16 Å too narrow, and without them the error is 0.09 Å against 0.46. All but one had at most 8 atoms in a layer's cell, as only half of the list does. The comparison leaves out hydroxides, which are unchecked, and five layers with pnictogens outermost that had been compared earlier, one of which was 1.1 Å wider than its bulk crystal. The stiffnesses were compared with 13 crystals' each, nearly all from a bulk crystal's elastic constants or vibrations, which needn't be a bilayer's. A change in the shear stiffness was off by a factor of 2.3, against 2.7 for predicting none, and one in the normal stiffness by a factor of 2.6, which is no better than predicting none. Without that same pnictogen the factors are 1.5 and 1.9. The work of separation is unchecked.", "properties": {"gap between the layers": {"bar": "met", "least_change_taken_as_resolved": "0.35 Å"}}, "failed": {"normal stiffness": "an error in a change of 0.96 in the logarithm, against a bar of 0.25 and 0.88 for predicting no change"}}, "start": "The layers began as they lie in a measured crystal, of space group 18 (the Crystallography Open Database's entry 7207940; Zhang et al., Journal of Materials Chemistry, 2012). Their gap began at 1.33 Å. Once relaxed, they were pressed 0.9 Å closer and relaxed again, which led to the same energy, within 0.002 J/m².", "spins": "The calculation has no spin polarisation, since parallel spins didn't lower the energy of one layer, as it began, by over 5 meV a cell.", "k_mesh": [11, 10], "values": {"normal_stiffness_GPa_per_nm": 111.1, "breathing_mode_per_cm": 37.6, "breathing_mode_share_of_rigid_motion": 0.98, "shear_stiffness_GPa_per_nm": 47.9, "shear_modes_per_cm": [21.8, 26.6], "gap_between_outermost_nuclei_angstrom": 1.274, "nearest_atoms": "O–O", "nearest_distance_angstrom": 2.83, "work_of_separation_J_per_m2": 0.514, "rigid_pull_angstrom_and_J_per_m2": [[-0.3595, 0.1403], [-0.1795, 0.0275], [0.0005, 0.0], [0.1805, 0.0177], [0.3605, 0.0576], [0.5405, 0.1068], [0.7205, 0.158], [0.9005, 0.2071], [1.0805, 0.2519]], "one_layer_as_it_lies_in_the_joint": {"method": "HSE06 plus r²SCAN's spin–orbit shift", "band_gap_eV": 4.31}, "bilayer": {"method": "HSE06 plus r²SCAN's spin–orbit shift", "band_gap_eV": 4.2}}, "structure_before_relaxing": {"lattice_angstrom": [[5.038, 0.0, 0.0], [0.0, 5.269, 0.0], [0.0, 0.0, 32.4]], "symbols": ["Mg", "Mo", "O", "O", "O", "Te", "O", "O", "O", "O", "O", "Mg", "Te", "Mo", "O", "O", "O", "O", "Mg", "Mo", "O", "O", "O", "Te", "O", "O", "O", "O", "O", "Mg", "Te", "Mo", "O", "O", "O", "O"], "positions_angstrom": [[0.0, 0.0, 12.026], [2.519, 0.0, 14.498], [1.118, 3.529, 12.692], [3.637, 4.375, 10.81], [1.184, 0.917, 13.577], [0.0, 2.634, 13.916], [3.854, 4.352, 13.577], [3.92, 1.74, 12.692], [1.401, 0.894, 10.81], [1.783, 4.138, 15.533], [3.255, 1.131, 15.533], [2.519, 2.634, 11.476], [2.519, 0.0, 9.586], [0.0, 2.634, 9.004], [1.335, 3.552, 9.925], [3.703, 1.717, 9.925], [0.736, 1.504, 7.969], [4.302, 3.765, 7.969], [0.0, 0.0, 20.924], [2.519, 0.0, 23.396], [1.118, 3.529, 21.59], [3.637, 4.375, 19.708], [1.184, 0.917, 22.475], [0.0, 2.634, 22.814], [3.854, 4.352, 22.475], [3.92, 1.74, 21.59], [1.401, 0.894, 19.708], [1.783, 4.138, 24.431], [3.255, 1.131, 24.431], [2.519, 2.634, 20.374], [2.519, 0.0, 18.484], [0.0, 2.634, 17.902], [1.335, 3.552, 18.823], [3.703, 1.717, 18.823], [0.736, 1.504, 16.867], [4.302, 3.765, 16.867]], "layer": [0, 0, 0, 0, 0, 0, 0, 0, 0, 0, 0, 0, 0, 0, 0, 0, 0, 0, 1, 1, 1, 1, 1, 1, 1, 1, 1, 1, 1, 1, 1, 1, 1, 1, 1, 1]}, "structure": {"lattice_angstrom": [[5.0044, 0.0, 0.0], [0.0, 5.2645, 0.0], [0.0, 0.0, 32.4]], "symbols": ["Mg", "Mo", "O", "O", "O", "Te", "O", "O", "O", "O", "O", "Mg", "Te", "Mo", "O", "O", "O", "O", "Mg", "Mo", "O", "O", "O", "Te", "O", "O", "O", "O", "O", "Mg", "Te", "Mo", "O", "O", "O", "O"], "positions_angstrom": [[0.0, 0.0, 12.07], [2.502, 0.0, 14.534], [1.119, 3.53, 12.721], [3.623, 4.368, 10.849], [1.173, 0.912, 13.612], [0.0, 2.632, 13.957], [3.831, 4.353, 13.612], [3.886, 1.734, 12.721], [1.381, 0.897, 10.849], [1.75, 4.126, 15.563], [3.254, 1.139, 15.563], [2.502, 2.632, 11.499], [2.502, 0.0, 9.616], [0.0, 2.632, 9.036], [1.342, 3.547, 9.95], [3.662, 1.717, 9.95], [0.749, 1.494, 8.014], [4.255, 3.771, 8.014], [0.0, 0.0, 20.901], [2.502, 0.0, 23.364], [1.121, 3.529, 21.551], [3.621, 4.366, 19.678], [1.16, 0.915, 22.45], [0.0, 2.632, 22.784], [3.844, 4.35, 22.45], [3.884, 1.736, 21.551], [1.383, 0.898, 19.678], [1.753, 4.126, 24.385], [3.251, 1.138, 24.385], [2.502, 2.632, 20.33], [2.502, 0.0, 18.443], [0.0, 2.632, 17.865], [1.329, 3.544, 18.788], [3.676, 1.721, 18.788], [0.752, 1.493, 16.837], [4.253, 3.771, 16.837]], "layer": [0, 0, 0, 0, 0, 0, 0, 0, 0, 0, 0, 0, 0, 0, 0, 0, 0, 0, 1, 1, 1, 1, 1, 1, 1, 1, 1, 1, 1, 1, 1, 1, 1, 1, 1, 1]}, "run_times": ["r²SCAN+rVV10 single points, 2 runs (18 atoms): 10 to 39 s each on 16 vCPUs (AMD EPYC).", "r²SCAN+rVV10 relaxation of the lattice in the DFT code, 2 runs (36 atoms): 621 to 641 s each on 16 vCPUs (AMD EPYC).", "r²SCAN+rVV10 relaxation, 3 runs (18 to 36 atoms): 29 to 311 s each on 16 vCPUs (AMD EPYC).", "r²SCAN+rVV10 single points, 34 runs (36 atoms): 81 to 1,169 s each on 16 vCPUs (AMD EPYC, Intel Xeon).", "r²SCAN+rVV10 band edges, 4 runs (18 to 36 atoms): 14 to 106 s each on 16 vCPUs (AMD EPYC).", "r²SCAN spin–orbit band edges, 2 runs (18 to 36 atoms): 222 to 692 s each on 60 vCPUs (Intel Xeon).", "HSE06 band edges, 2 runs (18 to 36 atoms): 483 to 2,093 s each on 16 vCPUs (AMD EPYC)."]}